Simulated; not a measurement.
{"formula": "HfB2O5", "space_group": "P2_1/c", "property": "relaxed structure and ground state", "method": {"name": "PBE+D3", "program": "dft", "in_general": "The crystal is relaxed with density functional theory in a plane-wave PAW code, using PBE+D3, with spin. That is PBE, a GGA functional, with the D3(BJ) correction for dispersion forces. DFT starts from a learned potential's guess (PET-MAD or PET-OMat) where that lies near the starting structure, and from the starting structure too where the guess goes far. A few collinear magnetic orders are tried wherever a moment survives, and the relaxation keeps the starting symmetry unless such an order lowers it. All this is at 0 K, for perfectly ordered crystals, without zero-point energy, spin–orbit coupling or a Hubbard U."}, "values": {"volume_Å3_per_atom": 8.57, "density_g_per_cm3": 6.78, "formation_energy_eV_per_atom": -2.841, "band_gap_eV": 4.46, "least_direct_gap_eV": 4.6, "magnetic_order": "none"}, "structure": {"cell": {"a": 4.4, "b": 6.933, "c": 8.994, "beta": 90.76}, "sites": [["Hf", "4e", 0.0016, 0.1127, 0.1708], ["B", "4e", 0.4648, 0.0868, 0.6664], ["B", "4e", 0.4725, 0.7294, 0.5766], ["O", "4e", 0.2125, 0.5898, 0.8211], ["O", "4e", 0.2314, 0.597, 0.5321], ["O", "4e", 0.3049, 0.1553, 0.808], ["O", "4e", 0.3287, 0.6047, 0.1503], ["O", "4e", 0.3469, 0.2214, 0.5543]], "relaxed_in": "PBE+D3", "starting_structure": "a calculated one from the Materials Project", "before_relaxation": {"space_group": "P2_1/c", "cell": {"a": 4.373, "b": 6.889, "c": 8.959, "beta": 90.62}, "sites": [["Hf", "4e", 0.0008, 0.1119, 0.1705], ["B", "4e", 0.464, 0.0869, 0.6668], ["B", "4e", 0.4731, 0.7287, 0.5762], ["O", "4e", 0.2123, 0.5904, 0.8201], ["O", "4e", 0.2306, 0.5965, 0.5317], ["O", "4e", 0.3034, 0.155, 0.8086], ["O", "4e", 0.329, 0.6052, 0.1508], ["O", "4e", 0.3464, 0.2224, 0.5553]]}}, "notes_on_the_results": {"notes": ["Relaxed HfB₂O₅: space group P2_1/c, 32 atoms in the primitive cell, 8.57 Å³ per atom, 6.78 g/cm³", "Neighbours: Hf has 8 O at 2.08 to 2.42 Å [2 more O at 3.26 to 3.34 Å]. B1 and B2 have 4 O at 1.42 to 1.54 Å. O1 and O2 have 1 B at 1.42 to 1.45 Å and 2 Hf at 2.08 to 2.27 Å. O3 has 2 B at 1.51 and 1.54 Å (112° apart) and 2 Hf at 2.31 and 2.42 Å. O4 and O5 have 2 B at 1.46 to 1.47 Å (121 to 125° apart) and 1 Hf at 2.18 Å. The shortest Hf–Hf distance is 3.45 Å.", "Formation energy: −2.841 eV per atom, from hcp Hf (space group P6_3/mmc), α-rhombohedral B (space group R-3m) and O₂ molecules.", "Magnetism: no moments survive from a start with parallel spins.", "Band gap (PBE+D3): 4.46 eV, indirect, from the zone-boundary point k = (0.5, 0, 0) to Γ. The least direct gap is 4.60 eV, at a point near k = (0.03, 0.18, −0.09). Here k is in the reciprocal axes of the conventional cell."]}, "run_times": {"this_calculation": ["The learned potential PET-MAD, first guess at the structure, which DFT may not use (32 atoms): 17 s on 4 vCPUs (Intel Xeon).", "PBE+D3 single point (32 atoms, 36 k-points, spin-polarised): 19 s on 4 vCPUs (AMD EPYC).", "PBE+D3 single point (32 atoms, 144 k-points): 8 s on 16 vCPUs (AMD EPYC).", "PBE+D3 relaxation (32 atoms, 36 k-points, 6 steps): 12 s on 16 vCPUs (Intel Xeon).", "PBE+D3 single point with band energies, 2 runs (32 atoms, 36 k-points): 7 s (bands at 36 k-points) and 11 s (bands at 93 k-points) on 16 vCPUs (AMD EPYC).", "PBE+D3 single point with band energies, 2 runs (32 atoms, 36 k-points): 10 s (bands at 10 k-points) and 26 s (bands at 17 k-points) on 4 vCPUs.", "s-dftd3, D3 dispersion energies at several volumes (32 atoms): 1 s on 4 vCPUs (AMD EPYC).", "Together these used 15 vCPU-minutes."]}}